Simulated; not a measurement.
{"step": "Co(CH2CHCH2)(CO)3* → Co(CH2CHCH2)(CO)2* + CO*", "covered_by": "CH3*, 8 in the cell, or 5.1 a nm²", "face": "CoSi(100)", "about": "Part of a network of reactions for the thermal atomic layer deposition of CoSi on itself. The slab was cut from the crystal at rev-vdW-DF2's lattice (a = 4.419 Å), and is 7.5 Å thick, with its lowest 50% of atoms held and Co and Si outermost. In rev-vdW-DF2 it had the lowest surface energy, by only 1 to 3%, of 29 endings of 6 low-index faces that aren't polar, each in its smallest cell, at chemical potentials midway between those of the film's equilibria with its two neighbouring solids. In rev-vdW-DF2's tests of this slab with Cl, CO and an adatom, a finer k-mesh than the energies' moved an energy of adsorption by up to 0.008 eV (0.5%), a wider cell (where the site was the same) by 0.005 eV (0.3%), and more held layers by 0.01 eV (0.7%), where the percentages are of those energies' mean size. The clean slab has no moment in rev-vdW-DF2, but r²SCAN+rVV10 has a magnetic state that is 20 meV an atom lower, which isn't used.", "method": "Plane-wave PAW DFT in our DFT code. rev-vdW-DF2 made the structures and vibrations, from starts that learned potentials proposed, and r²SCAN+rVV10, optB88-vdW and RPBE are single points on those structures. optB88-vdW is close kin to rev-vdW-DF2, so their agreement shows little. RPBE has no dispersion, so it binds large fragments too weakly, to the slab and to each other. A star marks what is adsorbed. Energies are electronic, with no zero-point energy unless they say so. PET-MAD ran with D3 dispersion. The slab is Co64Si64, with its lowest 64 atoms held, in a cell of 1.56 nm² by 25 Å, with a dipole correction. Its k-mesh is 2×2 shifted for structures and 2×2 shifted for energies, which are extrapolated from a Gaussian smearing of 0.2 eV. Each energy had a search for lower electronic states. rev-vdW-DF2's also tested for a magnet, and the other methods have spin only where it found one. In a bond or a structure the slab's atoms are marked (s) and the layer's (l), and z is from the slab's highest atom under the layer alone. Atoms count as bonded within 1.22 times the sum of their covalent radii plus 0.1 Å, and hollows of different stacking aren't told apart. Wavenumbers are with the slab held still, so by the reduced mass the stretch of a bond to one of its atoms is too low, by up to about half where that atom is much the lighter. The layer is held still too, so the stretch of a heavy atom's bond to one of its light atoms can be several times too low. The layer's copies are spectators, and whatever the equation names is added to them. Every structure has that same count, which stay whole on the slab but are arranged anew, and its energy is taken against the layer alone, as its own search arranged it, which needn't be the lowest way. What is added can squeeze the spectators into the rest of a small cell, which can cost more than on a wide face at this coverage. Only a metal atom that is added, bare or in a complex, may bond to spectators, and not if one of its ligands is their like. Any other bond to one counts as another species, and so as another step. Whether such a layer would form, or last at a process's temperature, isn't tested here. Each reactant and product is at its lowest found, in a cell of its own with the whole layer. But Co(CH2CHCH2)(CO)3* was sought by landing the free molecule, so a lower form may lie behind a barrier. A path may pass through such a form, and the values still count from the given one.", "the_layer_alone_in_rev-vdW-DF2": {"copies_by_their_bonds": {"C to 1 Co and 1 Si; H to 1 Co": 8}}, "search": "The learned potential PET-MAD began 18 scans and 40 guesses with the bonds half made, tried tops in 64 further arrangements of the spectators, and refined the lowest. DFT tried 4 of its lowest paths, and a lower one may exist. Moves between sites, of the spectators too, are taken to be faster than the step.", "known_errors": ["Against 15 barriers of small molecules on Ru, Rh, Ir and NiAl, derived from measurements (three are those of functionals that match molecular beams, one of them RPBE), the mean absolute error was 0.41 eV (46% of the mean size) in rev-vdW-DF2, 0.50 (55%) in r²SCAN+rVV10, 0.35 (39%) in optB88-vdW and 0.16 (18%) in RPBE. On average rev-vdW-DF2 put the 7 from the gas 0.56 eV (77%) too low, the 5 splittings on the surface 0.29 eV (31%) too low and the 3 recombinations 0.28 eV (22%) too high. In rev-vdW-DF2, 29 differences between them of over 0.2 eV (0.87 on average) were 58% off, and 86% had the right sign. So rev-vdW-DF2 missed our pass mark (0.2 eV and 25%, with differences under 50% off and 85% right in sign). RPBE met it. Trends between faces are barely tested. No measured case had a halogen, a precursor or a large ligand, or was on Mo or a silicide.", "In all 26 whole reactions that were checked against tabulated enthalpies (of metal halides, carbonyls and RuO₄), all four methods put the way from the gaseous precursor to the film too far uphill, by a mean 1.6 to 1.9 eV a molecule (47% to 57% of the mean size). Their spread doesn't show this error, and how it's shared among the steps is unknown.", "That check is of clean faces. Among spectators only two values were checked, water's binding among O on Ru and CO's barrier to burning among O on Rh (with 0.44 of a layer, against the measured 0.5), and the mean absolute error was 0.18 eV (20% of the mean size) in rev-vdW-DF2, 0.33 (37%) in r²SCAN+rVV10, 0.18 (21%) in optB88-vdW and 0.27 (30%) in RPBE. These are too few for a pass.", "A lower arrangement may exist. A fragment that is no step's reactant has seldom had such a start.", "Of 161 random states and tops on covered faces, a search twice as long from another seed found one lower by over 0.1 eV for 29 (18%), by 1.12 eV at most, and only a higher one for 25. It found one for 1 of the 2 that had none.", "In 14 random cases with no spin in the narrower cells, VASP's r²SCAN+rVV10 gave the saddles' heights over their two ends within 0.008 eV of this program's on average (1.0% of their mean size), and 0.04 eV at worst."], "outcome": "The top is a saddle that was converged on DFT's forces, with a negative curvature along its mode. DFT relaxations from its two sides gave the structures before and after it. Those could stop at 0.05 eV/Å, so either may be a shelf and no true minimum.", "top_above_the_reactants_eV": {"covered": {"rev-vdW-DF2": 0.48, "r²SCAN+rVV10": 0.66, "optB88-vdW": 0.38, "RPBE": 0.47, "range": "0.28 eV, 56% of their mean size (0.28 eV without RPBE)"}, "clean": {"rev-vdW-DF2": 0.36, "r²SCAN+rVV10": 0.41, "optB88-vdW": 0.27, "RPBE": 0.05}}, "top_above_the_free_molecule_eV": {"covered": {"rev-vdW-DF2": -0.74, "r²SCAN+rVV10": -0.65, "optB88-vdW": -1.01, "RPBE": 1.36, "range": "2.37 eV, 252% of their mean size (0.36 eV without RPBE)", "signs": "differ, but only by RPBE's"}, "clean": {"rev-vdW-DF2": -1.65, "r²SCAN+rVV10": -1.93, "optB88-vdW": -1.68, "RPBE": -0.12}}, "rise_of_the_top_from_the_clean_face_eV": {"rev-vdW-DF2": 0.91, "r²SCAN+rVV10": 1.28, "optB88-vdW": 0.67, "RPBE": 1.48, "range": "0.81 eV, 75% of their mean size (0.61 eV without RPBE)", "signs": "agree"}, "entrance": "PET-MAD pressed the molecule through the layer onto the slab and lifted it off in several ways, and DFT relaxed only the highest point of the lowest one or two, with the height of its centre held and springs that keep its bonds from stretching far, which can raise it. A point whose layer then moved by over 0.8 Å is passed over, so the easiest way in may be lower. It lay 4.2 Å from the slab, and at 0.05 eV against the free molecule in rev-vdW-DF2. So no clear barrier over the gas was seen, but the potential may hide one further in. The layer moved by up to 0.3 Å in that relaxation, so a point further in may lie higher.", "rates": {"about": "By transition-state theory, at kT/h over the highest in free energy of the top and the two sides, with no tunnelling, diffusion or count of equivalent paths. Where two fragments meet, a constant is per site, and is to be multiplied by both coverages. The adsorbate's atoms vibrate harmonically on a rigid slab, with imaginary modes and those under 50 cm⁻¹ raised to that, which understates the entropy of what is loosely bound. They leave out the layer's own vibrations and the entropy of its arrangements. The products apart have no energy here, so no rise to them is counted.", "°C": [200, 300, 400], "forward": {"rev-vdW-DF2_zero_point_change_to_the_top_eV": -0.03, "rev-vdW-DF2_prefactor_over_the_top_at_300_°C_per_s": "1.2e+13", "log10_rate_constant_per_s": {"rev-vdW-DF2": [8.2, 9.1, 9.8], "r²SCAN+rVV10": [6.3, 7.5, 8.4], "optB88-vdW": [9.3, 10.0, 10.5], "RPBE": [8.4, 9.2, 9.9], "range": [3.0, 2.5, 2.1], "range_without_RPBE": [3.0, 2.5, 2.1]}}, "from_the_gas": {"about": "Of an ideal gas that is trapped at every collision, and then either leaves or takes this step, on 15 sites a nm². It assumes a free way to where the path begins, which may be a ready hole in the layer, so the real chance may be orders of magnitude lower.", "collisions_per_site_and_s_at_10_Pa": [6000.0, 5400.0, 5000.0], "log10_chance_per_collision_if_the_way_in_is_free": {"rev-vdW-DF2": [0.0, -0.3, -0.8], "r²SCAN+rVV10": [-0.1, -0.8, -1.4], "optB88-vdW": [0.0, 0.0, 0.0], "RPBE": [-21.0, -18.4, -16.5], "range": [21.0, 18.4, 16.5], "range_without_RPBE": [0.1, 0.8, 1.4]}}}, "in_rev-vdW-DF2": {"apart": {"Co(CH2CHCH2)(CO)3*": "Co to 1 Co and 1 Si; C to 1 Co; C to 1 Co and 1 Si; O to 1 Co"}, "along_the_path": {"before": {"eV_against_the_top_on_the_structures_mesh": -0.42, "parting_Co1–C14_Å": 2.13, "bonded": "Co to 1 Co and 1 Si; C to 1 Co and 1 Si; O to 1 Co; C to 1 Co"}, "top": {"eV_against_the_top_on_the_structures_mesh": 0.0, "parting_Co1–C14_Å": 2.52, "bonded": "Co to 1 Co and 1 Si; C to 1 Co (×2)"}, "after": {"eV_against_the_top_on_the_structures_mesh": -0.64, "parting_Co1–C14_Å": 3.16, "bonded": "Co to 1 Co and 1 Si; C to 1 Co (×2)"}}, "at_the_top": {"bonds_to_the_slab_Å": {"Co1–Si(s)": [2.32], "Co1–Co(s)": [2.8], "C10–Co(s)": [1.98], "C14–Co(s)": [1.76]}, "own_bonds_Å": {"Co1–C2": 2.23, "Co1–C5": 2.06, "C2–C5": 1.4, "Co1–C7": 2.11, "C5–C7": 1.41, "Co1–C10": 1.9, "C10–O11": 1.19, "Co1–C12": 1.78, "C12–O13": 1.16, "C14–O15": 1.17}, "bader_charge_e": -0.54, "bader_charges_e": {"Co1": 0.49, "C2": -0.13, "C5": -0.06, "C7": -0.13, "C10": 0.7, "O11": -1.09, "C12": 0.93, "O13": -1.12, "C14": 0.79, "O15": -1.14}, "work_function_eV": {"the_layer_alone": 3.96, "with_it": 4.55}, "wavenumbers_cm-1": "151i 58 74 85 88 99 106 119 133 146 164 184 242 322 351 361 377 384 403 443 452 470 491 514 525 733 776 892 915 930 987 1016 1200 1219 1383 1455 1493 1687 1861 1982 3001 3027 3056 3112 3127", "to_the_nearest_spectators_Å": ["H8–H(l) 2.15", "O11–H(l) 2.25", "H3–H(l) 2.30"], "structure_Å": "Co1 0.00 0.00 2.08; C2 -2.11 -0.13 2.79; H3 -2.62 -0.50 1.90; H4 -2.56 0.73 3.29; C5 -1.19 -0.94 3.48; H6 -0.92 -0.70 4.51; C7 -0.48 -1.93 2.78; H8 0.31 -2.48 3.30; H9 -0.94 -2.46 1.93; C10 1.71 -0.77 1.76; O11 2.61 -1.09 2.45; C12 0.74 0.96 3.39; O13 1.28 1.45 4.28; C14 -1.04 2.25 1.63; O15 -1.13 3.00 2.53; Si(s) -0.28 -0.68 -0.13; Co(s) -1.09 1.56 0.02; Co(s) 1.93 -1.49 -0.07; H(l) 1.44 -3.86 2.11; H(l) 4.82 -0.64 2.36; H(l) -4.31 -2.04 1.63"}}, "notes": ["On the clean face, the Co–C distance is already 2.38 Å in the minimum before the saddle, which is past what counts as a bond.", "In RPBE the reactant lies above the free molecule at this structure, so barriers and rates from that state mean little there."], "doubts": ["Some of these results are doubtful; see the notes after them."], "notes_on_the_results": {"doubts": ["Co(CH2CHCH2)(CO)3* on the clean face has a moment, but r²SCAN+rVV10 would make the whole slab a magnet. So that method ran without spin, and its energy includes rev-vdW-DF2's change with spin, of -0.00 eV.", "In rev-vdW-DF2 2 of 6 starts of Co(CH2CHCH2)(CO)3* on the clean face didn't stay as they were. The lowest of those became Co(CH2CHCH2)(CO)2* + CO*, 0.00 eV below the given state, which may be short-lived."]}, "run_times": ["a search for a fragment's layers with the learned potential PET-MAD (224 atoms): 8,632 s on 16 vCPUs (AMD EPYC).", "anneals by molecular dynamics, and relaxations with a learned potential, and not DFT (160 atoms): 104 s on one shared H100.", "relaxations with a learned potential, and not DFT (160 atoms): 1 s on one shared H100.", "rev-vdW-DF2 relaxation of a slab in our DFT code, 4 runs (160 atoms): 235 to 593 s each on 16 vCPUs (Intel Xeon).", "rev-vdW-DF2 single point on a slab in our DFT code, with a search for lower electronic states, 3 runs (160 to 175 atoms): 53 to 5,183 s each on 16 vCPUs (AMD EPYC, Intel Xeon).", "a search for a fragment's poses with the learned potential PET-MAD (143 atoms): 3,067 s on 16 vCPUs (AMD EPYC).", "a search for a step's saddles with the learned potential PET-MAD, 2 runs (143 to 175 atoms): 4,440 to 8,447 s each on 16 vCPUs (AMD EPYC, Intel Xeon).", "a search for a fragment's poses among spectators with the learned potential PET-MAD (175 atoms): 1,759 s on 16 vCPUs (AMD EPYC).", "rev-vdW-DF2 search for a saddle and its ends in our DFT code, with the learned potential PET-MAD choosing the steps, 3 runs (175 atoms): 1,151 to 8,357 s each on 16 vCPUs (Intel Xeon).", "r²SCAN+rVV10 single point on a slab in our DFT code, with a search for lower electronic states, 2 runs (160 to 175 atoms): 225 to 324 s each on 16 vCPUs (AMD EPYC, Intel Xeon).", "optB88-vdW single point on a slab in our DFT code, with a search for lower electronic states, 2 runs (160 to 175 atoms): 102 to 238 s each on 16 vCPUs (Intel Xeon).", "RPBE single point on a slab in our DFT code, with a search for lower electronic states, 2 runs (160 to 175 atoms): 65 to 97 s each on 16 vCPUs (Intel Xeon).", "rev-vdW-DF2 force constants of an adsorbate by finite differences in our DFT code, 3 runs (175 atoms): 1,204 to 1,690 s each on 16 vCPUs (Intel Xeon)."]}